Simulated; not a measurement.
{"formula": "MgV4Rh5", "space_group": "P4/mmm", "property": "altermagnetism and spin splitting", "method": {"name": "r²SCAN", "program": "dft", "known_error": "Its classing of a given order agreed with a second analysis for all 137 antiferromagnets in our tests, so it is as sure as the calculated order and structure."}, "notes": ["The remaining notes are on the crystal's structure and ground state.", "r²SCAN can give a metal moments that are too large, or that the real one lacks, and can choose the wrong order."], "caution": "The crystal's structure or ground state is in some doubt; see the notes after the results.", "values": {"is_altermagnet": false, "largest_spin_moment_within_a_sphere_μB": 1.02}, "structure": {"cell": {"a": 2.805, "c": 17.651}, "sites": [["Mg", "1a", 0, 0, 0], ["V", "2g", 0, 0, 0.1993], ["V", "2g", 0, 0, 0.3999], ["Rh", "1d", 0.5, 0.5, 0.5], ["Rh", "2h", 0.5, 0.5, 0.1085], ["Rh", "2h", 0.5, 0.5, 0.3012]], "relaxed_in": "r²SCAN", "starting_structure": "a calculated one from the Alexandria database"}, "ground_state": {"method": "r²SCAN", "program": "dft", "energy_above_hull_meV_per_atom": 49, "magnetic_order": "antiferromagnetic", "kind_of_order_is_decided_in_this_method": false}, "notes_on_the_results": {"notes": ["In the calculated order, spins are parallel out to 2.80 Å, and opposed in all of the V2–V2 pairs at 3.54 Å and in all of the V1–V2 pairs at 3.54 Å. An element's sites are numbered as they come in the structure. The real crystal's pattern can be another.", "It isn't an altermagnet, since an inversion takes one spin's atoms to the other's, which makes the two spins' bands the same at every k-point. None of the orders that were searched is one.", "The remaining notes are on the crystal's structure and ground state.", "The magnetic order is undecided, since the lowest states are too close to rank with confidence."]}}